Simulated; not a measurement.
{"formula": "YCrF6", "space_group": "C2/m", "property": "electric field gradients and quadrupole couplings", "method": {"name": "r²SCAN+U+rVV10 (U = 1 eV on Cr)", "program": "dft", "known_error": "In our tests on 74 crystals, none a known magnet or with a U, 83 quadrupole couplings lay typically 10% from the measured ones, but small ones can be far off, and in four salts with nearly degenerate d orbitals Fe's Mössbauer splittings were mostly 1.6 to 3 times too large."}, "notes": ["The gradients are for atoms at rest. Vzz is the tensor's principal value of largest size. A coupling is the size of eQVzz/h, for the isotope's tabulated quadrupole moment Q (Stone, IAEA, INDC(NDS)-0833, 2021). A site's number counts its element's sites in the structure's order.", "The gradients are those of the magnetic state, whose order, uneven filling of the orbitals or slight distortion can give a site a gradient or an asymmetry that the structure's symmetry forbids. Where it makes a site's atoms differ, the largest is given. An NQR line leaves out the hyperfine field of that order, which would split it.", "The remaining notes are on the crystal's structure and ground state.", "In our tests on five chlorides and bromides, the gap in r²SCAN with a U was up to 1.5 eV too narrow. We have tested no fluoride, whose gap may be several eV too narrow.", "r²SCAN+U+rVV10 can choose the wrong magnetic order, or give one to a crystal that really has none."], "caution": "The crystal's structure or ground state is in some doubt; see the notes after the results.", "values": {"sites": {"Y": {"Vzz_1e21_V_per_m2": 13.0, "asymmetry": 0.53}, "Cr": {"Vzz_1e21_V_per_m2": 1.63, "asymmetry": 0.6, "Vzz_axis": "along b", "isotope": "53Cr", "quadrupole_coupling_size_MHz": 5.91, "highest_NQR_line_MHz": 3.13}, "F1": {"Vzz_1e21_V_per_m2": 9.81, "asymmetry": 0.18}, "F2": {"Vzz_1e21_V_per_m2": 7.21, "asymmetry": 0.6}}}, "structure": {"cell": {"a": 5.296, "b": 7.788, "c": 5.03, "beta": 101.4}, "sites": [["Y", "2a", 0, 0, 0], ["Cr", "2d", 0, 0.5, 0.5], ["F", "4i", 0.2262, 0, 0.6901], ["F", "8j", 0.1884, 0.3395, 0.755]], "relaxed_in": "r²SCAN+U+rVV10 (U = 1 eV on Cr)", "starting_structure": "a calculated one from the Alexandria database"}, "ground_state": {"method": "r²SCAN+U+rVV10", "program": "dft", "energy_above_hull_meV_per_atom": 117, "magnetic_order": "ferromagnetic", "kind_of_order_is_decided_in_this_method": false}, "notes_on_the_results": {"notes": ["By Löwdin's projections, Cr's d orbitals hold 4.05 electrons, and dxy + dx²−y² − (dxz + dyz)/2 − dz² is −0.03, with z along the axis of Vzz. These counts move charge from anions to cations, so they compare only between sites with like neighbours, and to about 0.03 electron. A positive imbalance makes Vzz more positive, but uneven p orbitals, which aren't counted, often outweigh it.", "The remaining notes are on the crystal's structure and ground state.", "Another structure of this formula, one from OQMD in space group Fm-3m, lies 33 meV per atom below the crystal.", "The magnetic order is undecided, since the lowest states are too close to rank with confidence.", "The gap depends on the order: in r²SCAN+U+rVV10 and on the same k-points, another state, with opposed spins and no net moment, has a gap that is 0.19 eV wider."]}, "run_times": {"this_property": ["r²SCAN+U+rVV10 single point with electric field gradients (8 atoms, 392 k-points, spin-polarised): 16 s on 16 vCPUs (AMD EPYC).", "r²SCAN+U+rVV10 single point (8 atoms, 392 k-points, spin-polarised): 17 s on 16 vCPUs (AMD EPYC).", "Together these used 8.8 vCPU-minutes."]}}